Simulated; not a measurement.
{"formula": "MgTiO3", "space_group": "R-3", "property": "point defect", "of": {"defect": "O vacancy"}, "method": {"name": "HSE06 supercell at one k-point, with the atoms held where r²SCAN left them after a search in PBEsol, and corrected for its size", "program": "VASP 6.6.1, with our DFT code for the band gap and the permittivities, and pydefect 0.10.1 for the correction", "known_error": "Seven anion vacancies' levels were 0.5 eV from measured ones on average."}, "notes": ["Charges from +2 to 0 were calculated, in a supercell of 80 atoms whose images lie 10.1 Å apart. There, at one mean-value k-point, away from Γ, VASP relaxed six defect structures with PBEsol, and then, with r²SCAN, the best at each charge that the defect held. A relaxation stops, often at its first step in the second functional, once it is predicted to gain under 4 meV more in the first or 8 meV in the second, and that gain is counted. One that runs out of steps may have up to 50 meV left. The size correction (after Kumagai and Oba) uses a static permittivity of 12 to 21 by axis.", "In such a compound of Ti, HSE06's gap may be too wide as well as too narrow, and the levels' depths err with it.", "The remaining notes are on the crystal's structure and ground state.", "In a wide-gap oxide of Ti, V, Nb, Ta, Mo or W, the gap in r²SCAN is typically 0 to 15% below the measured edge of absorption, by our tests."], "caution": "Some of these results are doubtful; see the notes after them.", "structure": {"cell": {"a": 5.054, "c": 13.879}, "sites": [["Mg", "6c", 0, 0, 0.1454], ["Ti", "6c", 0, 0, 0.356], ["O", "18f", 0.0177, 0.3717, 0.92]], "relaxed_in": "r²SCAN", "starting_structure": "a measured one from the Crystallography Open Database"}, "values": {"host_band_gap_eV": 5.31, "stable_charges": [2, 1, 0], "further_charges_may_be_stable": true, "transition_levels": [{"charges": "+2/+1", "above_valence_band_eV": 3.71, "below_conduction_band_eV": 1.6}, {"charges": "+1/0", "above_valence_band_eV": 4.15, "below_conduction_band_eV": 1.16}]}, "ground_state": {"method": "r²SCAN", "program": "our DFT code", "energy_above_hull_meV_per_atom": 0, "magnetic_order": "none"}, "notes_on_the_results": {"notes": ["VASP then ran HSE06 on three of the defect's structures and on the perfect cell, with the atoms held. Those are the states that were stable in r²SCAN or might become so, and the hybrid hasn't tested any other charge. The valence-band top is the perfect cell's highest level, moved by r²SCAN's step from its k-point to the true top, and the gap of 5.3 eV is HSE06's by our DFT code.", "As the Fermi level rises through the gap, the defect's charge goes from +2 to +1, then 0. (+2/+1) lies 3.71 eV above the valence-band top and 1.60 eV below the conduction-band bottom. (+1/0) lies 4.15 eV above the valence-band top and 1.16 eV below the conduction-band bottom. No negative state was found to be stable in the gap.", "Counting from the valence-band top, the study from r²SCAN's energies, in the same gap, has (+2/+1) at 3.61 eV; (+1/0) at 4.10 eV.", "At a charge of +2, its 2 nearest Ti (at first 1.86 to 2.10 Å away) move by 0.2 to 0.4 Å outwards, and its 2 nearest Mg (at first 2.05 to 2.15 Å away) move about 0.25 Å outwards. At a charge of +1, with one unpaired electron and 76% of the atoms' spin on two Ti, its 2 nearest Ti (at first 1.86 to 2.10 Å away) move about 0.15 Å outwards, and its 2 nearest Mg (at first 2.05 to 2.15 Å away) move about 0.15 Å outwards. At a charge of 0, its 2 nearest Ti (at first 1.86 to 2.10 Å away) move about 0.05 Å outwards, and its 2 nearest Mg (at first 2.05 to 2.15 Å away) move about 0.05 Å outwards.", "No run was made at a negative charge, since the search stops where PBEsol shows no level of the defect's own for more electrons, so such a state isn't ruled out."]}, "run_times": {"this_property": ["Our DFT code, r²SCAN single point (10 atoms, 98 k-points): 4 s on 4 vCPUs (AMD EPYC).", "Our DFT code, HSE06 single point with band energies (10 atoms, 4×4×4 k-mesh, bands at 4 k-points): 26 s on 16 vCPUs (AMD EPYC).", "Our DFT code, r²SCAN single point with band energies (10 atoms, 6×6×6 k-mesh, bands at 4 k-points): 7 s on 4 vCPUs (AMD EPYC).", "Our DFT code, r²SCAN DFPT Γ-point phonons, permittivity and Born charges with their ground state (10 atoms, 98 k-points, 98-point k-mesh for the density and further k-points of its own for the field's response): 7 s on 16 vCPUs (AMD EPYC).", "pydefect, finite-size charge corrections, 8 runs: 2 to 3 s each on 4 vCPUs, summing to 19 s.", "Its runs, timed or not, include those on the perfect crystal, and the semilocal search for the defect's structures."]}}